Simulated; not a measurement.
{"step": "Ni(tmeda)Cl2* + AlH(CH3)2* → Ni(tmeda)Cl* + AlH(CH3)2Cl*", "abbreviations": {"tmeda": "tetramethylethylenediamine, C6H16N2"}, "face": "Ni₂Al₃(10-11)", "about": "Part of a network of reactions for the thermal atomic layer deposition of Ni2Al3 on itself. The slab was cut from the crystal at rev-vdW-DF2's lattice (a = 4.023, c = 4.895 Å), and is 8.5 Å thick, with its lowest 56% of atoms held and Al outermost. In rev-vdW-DF2 it had the lowest surface energy of 27 endings of 9 low-index faces that aren't polar, each in its smallest cell, at chemical potentials midway between those of the film's equilibria with its two neighbouring solids. In rev-vdW-DF2's tests of this slab with Cl, CO and an adatom, a finer k-mesh than the energies' moved an energy of adsorption by up to 0.01 eV (0.9%), a wider cell (where the site was the same) by 0.01 eV (0.9%), and more held layers by 0.04 eV (2.9%), where the percentages are of those energies' mean size.", "method": "Plane-wave PAW DFT in our DFT code. rev-vdW-DF2 made the structures and vibrations, from starts that learned potentials proposed, and r²SCAN+rVV10, optB88-vdW and RPBE are single points on those structures. optB88-vdW is close kin to rev-vdW-DF2, so their agreement shows little, and RPBE has no dispersion, so it binds large fragments too weakly. A star marks what is adsorbed. Each fragment is alone in its cell on a clean face, where a film that grows is crowded and rough. Energies are electronic, with no zero-point energy unless they say so. The slab is Al96Ni48, with its lowest 80 atoms held, in a cell of 1.93 nm² by 30 Å, with a dipole correction. Its k-mesh is 2×2 shifted for structures and 3×3 for energies, which are extrapolated from a Gaussian smearing of 0.2 eV. Each energy had a search for lower electronic states. rev-vdW-DF2's also tested for a magnet, and the other methods have spin only where it found one. Wavenumbers are with the slab held still, so by the reduced mass the stretch of a bond to one of its atoms is too low, by up to about half where that atom is much the lighter. Reactants and products are each at their lowest found, and apart, from runs that aren't among those timed here. For a metal complex that any cycle doses, a whole silane, H2, O2, O3 and N2O, that is only among the forms in which it lands from the gas. Atoms count as bonded within 1.22 times the sum of their covalent radii plus 0.1 Å, and hollows of different stacking aren't told apart.", "search": "The learned potential PET-MAD began 18 scans and 40 guesses with the bonds half made, and refined the lowest, which it also tried at 24 other places. Another learned potential climbed from 32 copies of the lowest tops. DFT tried 3 of the lowest paths, and a lower one may exist. Moves between sites and conformers are taken to be faster than the step. One calculator jumped between all these structures, which is the likely cause of any warning on its trajectory's energy.", "known_errors": ["Against 15 barriers of small molecules on Ru, Rh, Ir and NiAl, derived from measurements (three are those of functionals that match molecular beams, one of them RPBE), the mean absolute error was 0.41 eV (46% of the mean size) in rev-vdW-DF2, 0.50 (55%) in r²SCAN+rVV10, 0.35 (39%) in optB88-vdW and 0.16 (18%) in RPBE. On average rev-vdW-DF2 put the 7 from the gas 0.56 eV (77%) too low, the 5 splittings on the surface 0.29 eV (31%) too low and the 3 recombinations 0.28 eV (22%) too high. In rev-vdW-DF2, 29 differences between them of over 0.2 eV (0.87 on average) were 58% off, and 86% had the right sign. So rev-vdW-DF2 missed our pass mark (0.2 eV and 25%, with differences under 50% off and 85% right in sign). RPBE met it. Trends between faces are barely tested. No measured case had a halogen, a precursor or a large ligand, or was on Mo or a silicide.", "In all 26 whole reactions that were checked against tabulated enthalpies (of metal halides, carbonyls and RuO₄), all four methods put the way from the gaseous precursor to the film too far uphill, by a mean 1.6 to 1.9 eV a molecule (47% to 57% of the mean size). Their spread doesn't show this error, and how it's shared among the steps is unknown.", "A random 162 steps were searched again on PET-MAD alone, about three times as hard and from another seed. In rev-vdW-DF2 its top was over 0.1 eV lower (about 14% of a typical barrier) in 24, and that much higher in 11. Only 10 of the lower ones were converged saddles that lead to the products, and those were at most 0.5 eV lower.", "As a test of the program alone, VASP made r²SCAN+rVV10 single points on the same structures for 1099 steps of smaller fragments without spin. Its barriers differed from our DFT code's by a mean 0.004 eV (0.6% of their mean size), and by at most 0.03."], "outcome": "The top is a saddle that was converged on DFT's forces, with a negative curvature along its mode. DFT relaxations from its two sides gave the structures before and after it. Those could stop at 0.05 eV/Å, so either may be a shelf and no true minimum.", "reaction_energy_eV": {"rev-vdW-DF2": -0.45, "r²SCAN+rVV10": -0.52, "optB88-vdW": -0.45, "RPBE": -0.59, "range": "0.14 eV, 28% of their mean size (0.07 eV without RPBE)", "signs": "agree"}, "in_rev-vdW-DF2": {"apart": {"Ni(tmeda)Cl2*": "Ni to 4 Al; N to 1 Al; Cl to 1 Al (×2)", "AlH(CH3)2*": "Al to 2 Al; H to 1 Al", "AlH(CH3)2Cl*": "Cl to 1 Al; H to 1 Al", "Ni(tmeda)Cl*": "Ni to 4 Al; N to 1 Al; Cl to 1 Al"}, "along_the_path": {"before": {"eV_against_the_top_on_the_structures_mesh": -0.22, "parting_Ni1–Cl26_Å": 2.5, "forming_Cl26–Al28_Å": 4.92, "bonded": "Ni to 4 Al and 1 Ni; Cl to 1 Al (×2); Al to 4 Al; C to 1 Al; H to 1 Al"}, "top": {"eV_against_the_top_on_the_structures_mesh": 0.0, "parting_Ni1–Cl26_Å": 3.38, "forming_Cl26–Al28_Å": 3.72, "bonded": "Ni to 4 Al and 1 Ni; Cl to 2 Al; Cl to 1 Al; Al to 4 Al; C to 1 Al; H to 1 Al"}, "after": {"eV_against_the_top_on_the_structures_mesh": -0.33, "parting_Ni1–Cl26_Å": 4.55, "forming_Cl26–Al28_Å": 2.5, "bonded": "Ni to 4 Al and 1 Ni; Cl to 1 Al (×2); Al to 4 Al; C to 1 Al; H to 1 Al"}}, "at_the_top": {"bonds_to_the_slab_Å": {"Ni1–Al(s)": [2.34, 2.42, 2.54, 2.57], "Ni1–Ni(s)": [2.7], "Cl26–Al(s)": [2.35, 2.77], "Cl27–Al(s)": [2.26], "Al28–Al(s)": [2.73, 2.76, 2.77, 3.06], "C33–Al(s)": [2.25], "H37–Al(s)": [1.74]}, "own_bonds_Å": {"Ni1–N6": 2.09, "C2–N6": 1.49, "N6–C7": 1.48, "N6–C11": 1.5, "C11–C14": 1.53, "C14–N17": 1.46, "N17–C18": 1.46, "N17–C22": 1.46, "Ni1–Cl27": 2.46, "Al28–C29": 1.97, "Al28–C33": 2.13, "Al28–H37": 1.74}, "bader_charge_e": -3.17, "bader_charges_e": {"Ni1": -0.8, "C2": 0.29, "N6": -0.93, "C7": 0.29, "C11": 0.28, "C14": 0.33, "N17": -0.95, "C18": 0.34, "C22": 0.33, "Cl26": -0.83, "Cl27": -0.77, "Al28": 1.6, "C29": -0.69, "C33": -0.91}, "work_function_eV": {"clean": 3.88, "with_it": 3.53}, "d_band_centre_of_the_bonded_atoms_when_clean_eV": -2.23, "largest_move_of_a_slab_atom_Å": 0.27, "wavenumbers_cm-1": "33i 36 37 48 63 65 67 75 94 99 103 113 117 123 134 142 148 165 166 180 185 202 206 216 222 243 249 261 270 272 280 306 332 376 387 416 432 439 462 535 576 609 614 646 651 677 749 789 886 925 985 1009 1018 1030 1053 1081 1082 1115 1134 1161 1166 1166 1187 1204 1221 1247 1277 1309 1333 1356 1358 1376 1389 1390 1391 1393 1402 1404 1412 1419 1421 1430 1433 1435 1439 1444 1448 1454 1457 2762 2804 2818 2855 2902 2918 2927 2929 2945 2961 2967 2977 2986 2991 3001 3007 3014 3014 3019 3022 3029 3068", "structure_Å": "Ni1 0.00 0.00 1.47; C2 -0.54 0.13 4.40; H3 0.50 0.47 4.50; H4 -1.19 0.99 4.20; H5 -0.86 -0.35 5.35; N6 -0.63 -0.84 3.28; C7 0.29 -1.97 3.58; H8 0.06 -2.42 4.56; H9 1.32 -1.60 3.59; H10 0.20 -2.73 2.79; C11 -2.04 -1.33 3.11; H12 -1.99 -2.14 2.37; H13 -2.61 -0.51 2.66; C14 -2.78 -1.86 4.34; H15 -2.08 -2.41 5.00; H16 -3.52 -2.61 3.98; N17 -3.44 -0.83 5.14; C18 -3.85 -1.37 6.43; H19 -4.59 -2.19 6.33; H20 -2.98 -1.75 6.97; H21 -4.31 -0.57 7.03; C22 -4.57 -0.24 4.44; H23 -5.35 -1.00 4.17; H24 -5.04 0.52 5.08; H25 -4.26 0.26 3.51; Cl26 -2.25 2.42 2.17; Cl27 1.17 1.95 2.41; Al28 -0.97 5.91 2.05; C29 -0.46 5.26 3.84; H30 0.59 4.94 3.84; H31 -1.07 4.40 4.13; H32 -0.58 6.05 4.60; C33 -2.85 6.86 2.38; H34 -2.42 7.64 3.03; H35 -3.25 6.04 3.00; H36 -3.76 7.34 1.97; H37 -0.06 7.37 1.77; Ni(s) -0.08 0.27 -1.22; Al(s) 1.69 -0.91 0.00; Al(s) -1.01 -1.53 0.02; Al(s) 1.15 1.85 0.15; Al(s) -1.75 1.35 0.15; Al(s) -2.24 4.08 -0.05; Al(s) 0.05 7.50 0.04; Al(s) -2.74 6.82 0.13; Al(s) 0.37 4.72 -0.02"}}, "notes": ["Whatever has over nine atoms other than H is in a wider cell than the rest. Each energy is taken against its own cell's clean slab."], "run_times": ["a search for a fragment's poses with the learned potential PET-MAD (171 atoms): 2,058 s on 16 vCPUs (Intel Xeon).", "a search for a step's saddles with the learned potential PET-MAD (181 atoms): 5,194 s on 16 vCPUs (AMD EPYC).", "rev-vdW-DF2 search for a saddle and its ends in our DFT code, with the learned potential PET-MAD choosing the steps, 2 runs (181 atoms): 1,773 to 4,246 s each on 16 vCPUs (AMD EPYC, Intel Xeon).", "rev-vdW-DF2 relaxation of a slab in our DFT code (144 atoms): 128 s on 16 vCPUs (Intel Xeon).", "a run of our DFT code that needed more memory, 2 runs (144 to 181 atoms): 265 to 572 s each on 16 vCPUs (AMD EPYC, Intel Xeon).", "rev-vdW-DF2 single point on a slab in our DFT code, with a search for lower electronic states, 2 runs (144 to 181 atoms): 355 to 515 s each on 32 vCPUs (AMD EPYC).", "r²SCAN+rVV10 single point on a slab in our DFT code, with a search for lower electronic states, 2 runs (144 to 181 atoms): 364 to 671 s each on 16 vCPUs (AMD EPYC, Intel Xeon).", "optB88-vdW single point on a slab in our DFT code, with a search for lower electronic states, 2 runs (144 to 181 atoms): 189 to 301 s each on 16 vCPUs (Intel Xeon).", "RPBE single point on a slab in our DFT code, with a search for lower electronic states, 2 runs (144 to 181 atoms): 220 to 268 s each on 16 vCPUs (Intel Xeon).", "rev-vdW-DF2 single point on a slab in our DFT code, with a search for lower electronic states (144 atoms): 91 s on 16 vCPUs (Intel Xeon).", "searches for saddles and their ends with a learned potential, and not DFT (181 atoms): 36 s on one shared H100.", "rev-vdW-DF2 force constants of an adsorbate by finite differences in our DFT code, 7 runs (181 atoms): 1,038 to 3,152 s each on 16 vCPUs (AMD EPYC, Intel Xeon)."]}